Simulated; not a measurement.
{"formula": "Tl2SrTe2", "space_group": "R-3m", "property": "relaxed structure and formation energy", "method": {"name": "r²SCAN+rVV10", "program": "our DFT code"}, "notes": ["A learned potential took the relaxation's first steps, and DFT finished it. No distortion of lower symmetry was looked for, except any that an order of spins or orbitals brings, so the crystal may be unstable against one.", "The values with spin–orbit coupling rest on a further run, with no atom moved. All the others leave it out. In our tests on six compounds, our DFT code and VASP differed by 0.01 eV per atom on average in the coupling's effect on the formation energy.", "The hull is built from a list of measured and predicted phases of these elements, in the same method. Most of those were relaxed by a learned potential and then loosely by DFT, which in a few left the potential's cell as it was.", "Without spin–orbit coupling, which lowers free atoms of Tl, Pb, Bi and Po, the cohesive energy is too high.", "Our list of phases has no other structure of this formula, so none was compared.", "The gap in r²SCAN+rVV10 is typically 20 to 30% too narrow, by our tests.", "With spin–orbit coupling a gap in r²SCAN+rVV10 is usually too narrow, so it needn't be nearer the real one than the gap without."], "structure": {"cell": {"a": 4.721, "c": 27.992}, "sites": [["Tl", "6c", 0, 0, 0.2033], ["Sr", "3a", 0, 0, 0], ["Te", "6c", 0, 0, 0.402]], "relaxed_in": "r²SCAN+rVV10", "before_relaxation": {"source": "a calculated one from the Alexandria database", "space_group": "R-3m", "cell": {"a": 4.756, "c": 29.389}, "sites": [["Tl", "6c", 0, 0, 0.2078], ["Sr", "3a", 0, 0, 0], ["Te", "6c", 0, 0, 0.3993]]}}, "values": {"formation_energy_eV_per_atom": -0.995, "energy_above_hull_meV_per_atom": 27, "cohesive_energy_eV_per_atom": 3.33, "band_gap_eV": 1.32, "gap_is_direct": false, "least_direct_gap_eV": 1.78, "density_g_per_cm3": 6.93, "volume_Å3_per_atom": 36.03, "magnetic_order": "none", "formation_energy_with_spin_orbit_eV_per_atom": -0.955, "band_gap_with_spin_orbit_eV": 1.12, "least_direct_gap_with_spin_orbit_eV": 1.23, "dimensions_of_bonding": 3, "is_polar": false, "nearest_neighbours_Å": {"Tl–Te": 3.22, "Sr–Te": 3.33}, "neighbours": {"Tl": "3 Te at 3.22 Å and 3 Tl at 3.41 Å", "Sr": "6 Te at 3.33 Å [SrTe₆ octahedron]", "Te": "3 Tl at 3.22 Å and 3 Sr at 3.33 Å"}, "lowest_mixture_of_other_formulas": [{"formula": "Tl2Te", "space_group": "C2/c", "share_of_atoms": 0.6, "formation_energy_eV_per_atom": -0.342, "structure_is_from": "the Materials Project"}, {"formula": "SrTe", "space_group": "Fm-3m", "share_of_atoms": 0.4, "formation_energy_eV_per_atom": -2.04, "structure_is_from": "the Materials Project"}], "energy_above_that_mixture_meV_per_atom": 27}, "notes_on_the_results": {"notes": ["Through its 3 Te, Tl shares edges with 3 Sr, and corners with 6 Tl (Tl–Te–Tl 94°) and 3 Sr. Through its 6 Te, Sr shares edges with 6 Tl and 6 Sr, and corners with 6 Tl.", "The formation energy is relative to hcp Tl, fcc Sr (ferromagnetic in r²SCAN+rVV10, unlike the real metal; the moments lower that metal by about 8 meV per Sr atom) and trigonal Te.", "No moments survive from a start with parallel spins.", "The band gap is indirect, from Γ to a point near k = (0.42, 0, 1). The least direct gap lies at Γ. Here k is in the reciprocal axes of the conventional cell."], "on_the_method": {"known_error": "On compounds with a large volume per atom in our tests, it missed measured formation enthalpies by 0.06 eV per atom and volumes by 1.7% on average. Its competing phases and elements may have used any of our builds. Put on one zero, their energies agreed within 0.13 meV per atom in nine of ten, but about one magnetic run in fifty ended in another state."}}, "run_times": {"relaxation_and_ground_state": ["The learned potential PET-MAD, first guess at the structure, which DFT may not use (5 atoms): 15 s on 4 vCPUs (AMD EPYC).", "Our DFT code, r²SCAN+rVV10 single point, 2 runs (5 atoms): 5 s (49 k-points) and 6 s (50 k-points, spin-polarised) on 4 vCPUs.", "Our DFT code, r²SCAN+rVV10 relaxation, 2 runs (5 atoms): 6 s (50 k-points, 7 steps) and 11 s (256 k-points, 5 steps) on 4 vCPUs (AMD EPYC).", "Our DFT code, r²SCAN+rVV10 single point with band energies, 2 runs (5 atoms, 50 k-points): 7 s (bands at 39 k-points) and 8 s (bands at 57 k-points) on 4 vCPUs (Intel Xeon 6975P-C).", "Our DFT code, r²SCAN+rVV10+SOC single point with band energies (5 atoms, 49 k-points, bands at 11 k-points): 11 s on 4 vCPUs (Intel Xeon Platinum 8488C).", "Our DFT code, r²SCAN+rVV10+SOC single point with band energies (5 atoms, 49 k-points, with a search for the band edges over many further k-points): 9 s on 16 vCPUs (AMD EPYC).", "Together these used 7.0 vCPU-minutes."]}}